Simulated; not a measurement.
{"formula": "MoB", "space_group": "I4_1/amd", "property": "pair of antisites", "of": {"defect": "B and Mo on each other's sites", "ends_as": "another defect, in which an exchanged atom lies far from the site that it was given", "charge": 0}, "method": {"name": "r²SCAN supercell, relaxed in a fixed cell", "program": "dft", "known_error": "It wasn't checked against measurement; in seven tests a larger cell changed it by up to 0.34 eV, and may change it by more where the two atoms aren't neighbours or leave their sites."}, "notes": ["Two nearby atoms of unlike elements, from among B and Mo, were exchanged in a supercell of 72 atoms that repeats every 9.3 Å, and all atoms were relaxed in the fixed cell."], "caution": "Some of these results are doubtful; see the notes after them.", "structure": {"origin_choice": 2, "cell": {"a": 3.115, "c": 16.962}, "sites": [["Mo", "8e", 0, 0.25, 0.0718], ["B", "8e", 0, 0.25, 0.2196]], "relaxed_in": "r²SCAN", "starting_structure": "a measured one from the Crystallography Open Database"}, "values": {"energy_to_exchange_two_nearby_atoms_eV": 8.4}, "ground_state": {"method": "r²SCAN", "program": "dft", "energy_above_hull_meV_per_atom": 0, "magnetic_order": "none"}, "notes_on_the_results": {"notes": ["The cheapest pair that stays exchanged is B–Mo (3.87 Å), whose exchange takes 8.40 eV.", "The exchanged B ends 1.1 Å from the site that it was given, so the energy is that of what the swap turns into, and not of a plain pair of antisites. The distances that shorten by 0.4 Å or more, to under 3.6 Å, are 1 B–Mo from 3.12 to 2.21 Å, 1 B–B from 2.51 to 1.63 Å, 3 B–Mo from 2.86 to 2.38 Å, 1 B–Mo from 3.12 to 2.41 Å, 2 Mo–Mo from 3.89 to 3.12 Å, 2 B–B from 2.31 to 1.75 Å and 13 more, which may include new bonds. Besides, 2 B and 1 Mo move by 0.8 to 1.4 Å.", "A learned potential (PET-OMat) gave DFT its first guess. It also pushed the atoms around this pair to look for other minima, and the lowest that it reached in that way led DFT to the form that counts. Also relaxed: B–Mo (3.87 Å) from its first guess, 0.50 eV higher. B–Mo (2.31 Å), B–Mo (2.33 Å) and B–Mo (2.51 Å) don't count, since on relaxing one of the two atoms goes back to its own site. Further pairs were relaxed only with that potential, which puts B–Mo (4.00 Å) higher, though it can misrank them, but can't rule out B–Mo (3.89 Å)."]}, "run_times": {"this_property": ["The learned potential PET-OMat, relaxations of a supercell with an antisite pair, 2 runs (72 atoms, 3 defect positions): 30 to 47 s each on 16 vCPUs (AMD EPYC).", "r²SCAN relaxation in a fixed cell, 6 runs (72 atoms, 3×3×3 k-mesh): from 5.2 min (7 steps) to 17 min (20 steps) on 16 vCPUs, summing to 58 min.", "r²SCAN single point, 12 runs: from 12 s (8 atoms, 1,800 k-points) to 6.5 min (72 atoms, 200 k-points) on 16 vCPUs, summing to 36 min.", "r²SCAN single point (8 atoms, 243 k-points): 2 s on 4 vCPUs (AMD EPYC).", "Together these used 26 vCPU-hours.", "Its runs, timed or not, include those on the perfect crystal."]}}